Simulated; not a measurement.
{"formula": "NbRuAs", "space_group": "F-43m", "property": "effective masses", "method": {"name": "r²SCAN without spin–orbit coupling or phonons, as the bare bands' conductivity masses, averaged over each edge's carriers at 300 K", "program": "The DFT code and BoltzTraP2 26.3.1", "known_error": "We have no test on the edges of a gap that may lie between d levels, whose masses depend strongly on the functional."}, "notes": ["The distance to the next band is the least at one k-point, among the states within 0.1 eV of the edge.", "Spin–orbit coupling splits a degenerate valence top, and in our tests on nine cubic crystals made the holes' density-of-states mass 1.8 times lighter."], "caution": "Some of these results are doubtful; see the notes after them.", "values": {"electron_mass_mₑ": 0.32, "electron_density_of_states_mass_mₑ": 0.65, "effective_density_of_conduction_states_at_300_K_per_cm3": 1.3e+19, "conduction_bottom_at": "X", "distance_to_the_next_conduction_band_eV": 1.35, "hole_mass_mₑ": 0.64, "hole_density_of_states_mass_mₑ": 2.6, "effective_density_of_valence_states_at_300_K_per_cm3": 1e+20, "valence_top_at": "L", "distance_to_the_next_valence_band_eV": 0.0}, "structure": {"cell": {"a": 5.935}, "sites": [["Nb", "4a", 0, 0, 0], ["Ru", "4c", 0.25, 0.25, 0.25], ["As", "4b", 0.5, 0.5, 0.5]], "relaxed_in": "r²SCAN", "starting_structure": "a calculated one from the Alexandria database"}, "ground_state": {"method": "r²SCAN", "program": "dft", "energy_above_hull_meV_per_atom": 0, "magnetic_order": "none"}, "notes_on_the_results": {"notes": ["Two bands meet at the valence top, to within 5 meV.", "The gap of these bands, 0.57 eV, is well under HSE06's with spin–orbit coupling, 1.03, but HSE06 can overstate the gaps of such compounds, so either may be the nearer.", "The remaining notes are on the crystal's structure and ground state.", "At its size, the gap in r²SCAN is typically 20 to 40% too narrow, by our tests, and can be under half the real one."]}, "run_times": {"this_property": ["r²SCAN single point with band energies, 6 runs (3 atoms, 432 k-points): from 5 s (bands at 45 k-points) to 11 s (bands at 320 k-points) on 4 vCPUs (AMD EPYC), summing to 48 s.", "BoltzTraP2, band interpolation and Boltzmann transport (3 atoms, 3 bands, 415 irreducible k-points): 33 s on 4 vCPUs (AMD EPYC).", "Together these used 5.4 vCPU-minutes."]}}